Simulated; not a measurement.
{"formula": "La4GaSe2S", "space_group": "P2/m", "property": "plasma frequency and Fermi velocity", "method": {"name": "r²SCAN+rVV10", "program": "The DFT code and BoltzTraP2 26.3.1", "known_error": "In our tests on 28 metals, its plasma frequencies missed the measured ones by 13% in the median and were mostly too high, most of all in the magnets Fe and FeSn, at 1.7 and 2.6 times the measured."}, "notes": ["BoltzTraP2 interpolated the bands from 1853 irreducible k-points. The sums over the Fermi surface are at 300 K, without spin–orbit coupling. The plasma frequency is Drude's, unscreened. All electrons are taken to have one mean free path λ, which isn't calculated. Correlations that make electrons heavier are left out."], "structure": {"cell": {"a": 7.46, "b": 4.262, "c": 7.533, "beta": 109.08}, "sites": [["La", "2m", 0.2535, 0, 0.7607], ["La", "2n", 0.2509, 0.5, 0.2451], ["Ga", "1a", 0, 0, 0], ["Se", "1f", 0, 0.5, 0.5], ["Se", "1g", 0.5, 0, 0.5], ["S", "1e", 0.5, 0.5, 0]], "relaxed_in": "r²SCAN+rVV10", "starting_structure": "a calculated one from the Alexandria database"}, "values": {"plasma_frequency_eV": 2.9, "rms_fermi_velocity_1e5_m_per_s": 4.21, "resistivity_times_mean_free_path_1e-16_ohm_m2": 26.8, "lowest_plasma_frequency_eV": 2.71, "highest_plasma_frequency_eV": 3.23, "resistivity_times_mean_free_path_along_best_axis_1e-16_ohm_m2": 23.5, "resistivity_times_mean_free_path_along_worst_axis_1e-16_ohm_m2": 30.1}, "ground_state": {"method": "r²SCAN+rVV10", "program": "dft", "energy_above_hull_meV_per_atom": 44, "magnetic_order": "none"}, "notes_on_the_results": {"notes": ["The plasma frequency is 3.23 eV at 2° from [10−1], 2.74 along b and 2.71 along [101], with a root mean square of 2.90. On their own k-mesh, these sums have 0.51 states per eV and atom at the Fermi level.", "The resistivity times λ is 23.5 × 10⁻¹⁶ Ω m² along [10−1], 27.4 along b and 30.1 along [101], with a harmonic mean of 26.8."]}, "run_times": {"this_property": ["r²SCAN+rVV10 single point with band energies, 7 runs (8 atoms, 224 k-points): from 11 s (bands at 320 k-points) to 55 s (bands at 1,853 k-points) on 16 vCPUs, summing to 3.0 min.", "BoltzTraP2, band interpolation and Boltzmann transport, 4 runs (8 atoms): from 3 s (4 bands, 100 irreducible k-points) to 19 s (5 bands, 1,853 irreducible k-points) on 4 vCPUs (AMD EPYC), summing to 31 s.", "Together these used 50 vCPU-minutes."]}}